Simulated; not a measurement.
{"formula": "CsLiMoO4", "space_group": "F-43m", "property": "elastic stiffness", "method": {"name": "r²SCAN, from the stresses under strains of about 1% with the atoms relaxed, at 0 K", "program": "dft", "known_error": "In our tests of r²SCAN on semiconductors and insulators without moments, the bulk modulus was typically 6% from the measured one (167 crystals), and the shear modulus 4%, mostly too high (57)."}, "notes": ["The constants are the independent ones, in Voigt's notation.", "The first three moduli are a polycrystal's, as Hill's means of Reuss's and Voigt's bounds, and they give the sound speeds and the Debye temperature. The hydrostatic bulk modulus is a single crystal's, in the limit of zero pressure. The minimum conductivity is Cahill's estimate of what vibrations alone would carry in the same solid fully disordered, at high temperature, and isn't the crystal's.", "An elastically stable crystal can still have unstable vibrations.", "The remaining notes are on the crystal's structure and ground state.", "A real form can lie above another if it is made at high pressure or temperature. DFT can also misrank two forms, as r²SCAN puts rutile above anatase, and hcp Co above bcc.", "In a wide-gap oxide of Ti, V, Nb, Ta, Mo or W, the gap in r²SCAN is typically 0 to 15% below the measured edge of absorption, by our tests."], "caution": "The crystal's structure or ground state is in some doubt; see the notes after the results.", "values": {"bulk_modulus_GPa": 36.6, "shear_modulus_GPa": 13.7, "young_modulus_GPa": 36.5, "poisson_ratio": 0.33, "elastically_stable": true, "elastic_constants_GPa": {"C11": 47.0, "C12": 31.4, "C44": 19.9}, "density_g_per_cm3": 3.34, "hydrostatic_bulk_modulus_GPa": 36.6, "bulk_modulus_bounds_GPa": [36.6, 36.6], "shear_modulus_bounds_GPa": [12.3, 15.1], "universal_anisotropy_index": 1.1, "bulk_over_shear_modulus": 2.67, "young_moduli_along_x_y_z_GPa": [21.8, 21.8, 21.8], "linear_compressibilities_along_x_y_z_per_TPa": [9.11, 9.11, 9.11], "longitudinal_sound_speed_km_per_s": 4.05, "transverse_sound_speed_km_per_s": 2.02, "mean_sound_speed_km_per_s": 2.27, "debye_temperature_K": 244, "minimum_lattice_thermal_conductivity_W_per_m_K": 0.59}, "structure": {"cell": {"a": 8.415}, "sites": [["Cs", "4a", 0, 0, 0], ["Li", "4c", 0.25, 0.25, 0.25], ["Mo", "4b", 0.5, 0.5, 0.5], ["O", "16e", 0.379, 0.379, 0.379]], "relaxed_in": "r²SCAN", "starting_structure": "a calculated one from the Materials Project"}, "ground_state": {"method": "r²SCAN", "program": "dft", "energy_above_hull_meV_per_atom": 7, "magnetic_order": "none"}, "notes_on_the_results": {"notes": ["The remaining notes are on the crystal's structure and ground state.", "The crystal lies 7 meV per atom above another structure of this formula, one from OQMD in space group Cc."]}, "run_times": {"this_property": ["r²SCAN relaxation in a fixed cell for the elastic constants, 3 runs (7 atoms, 5×5×5 k-mesh): from 9 s (2 steps) to 20 s (5 steps) on 4 vCPUs (AMD EPYC), summing to 46 s."]}}